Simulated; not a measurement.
{"formula": "Mo5Re24", "space_group": "I-43m", "property": "plasma frequency and Fermi velocity", "method": {"name": "r²SCAN", "program": "The DFT code and BoltzTraP2 26.3.1", "known_error": "In our tests on 28 metals, its plasma frequencies missed the measured ones by 13% in the median and were mostly too high, most of all in the magnets Fe and FeSn, at 1.7 and 2.6 times the measured."}, "notes": ["BoltzTraP2 interpolated the bands from 328 irreducible k-points. The sums over the Fermi surface are at 300 K, without spin–orbit coupling. The plasma frequency is Drude's, unscreened. All electrons are taken to have one mean free path λ, which isn't calculated. Correlations that make electrons heavier are left out."], "values": {"plasma_frequency_eV": 1.87, "rms_fermi_velocity_1e5_m_per_s": 1.5, "resistivity_times_mean_free_path_1e-16_ohm_m2": 23.8}, "structure": {"cell": {"a": 9.578}, "sites": [["Mo", "2a", 0, 0, 0], ["Mo", "8c", 0.1799, 0.1799, 0.1799], ["Re", "24g", 0.091, 0.091, 0.7154], ["Re", "24g", 0.1416, 0.1416, 0.457]], "relaxed_in": "r²SCAN", "starting_structure": "a calculated one from the Materials Project"}, "ground_state": {"method": "r²SCAN", "program": "dft", "energy_above_hull_meV_per_atom": 0, "magnetic_order": "none"}, "notes_on_the_results": {"notes": ["On their own k-mesh, these sums have 0.91 states per eV and atom at the Fermi level."]}, "run_times": {"this_property": ["r²SCAN single point with band energies, 9 runs (29 atoms, 5×5×5 k-mesh): from 14 s (bands at 16 k-points) to 5.0 min (bands at 320 k-points) on 16 vCPUs, summing to 20 min.", "BoltzTraP2, band interpolation and Boltzmann transport, 5 runs (29 atoms, 17 bands): from 3 s (16 irreducible k-points) to 8 s (328 irreducible k-points) on 4 vCPUs (Intel Xeon), summing to 21 s.", "Together these used 5.5 vCPU-hours."]}}